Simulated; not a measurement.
{"formula": "Mn2Pd9Cu", "space_group": "P4/mmm", "property": "magnetocrystalline anisotropy and orbital moments", "method": {"name": "r²SCAN with spin–orbit coupling, in the projected form, by second variation, summed by tetrahedra", "program": "dft", "known_error": "On 20 ferromagnetic metals in our tests, given their measured structures and orders, it had the measured easy direction for 16 and the anisotropy constant within a factor of two for 10, but another order can reverse its sign. r²SCAN has no unique form for spins that can tilt. On 60 random magnets with small cells, in the DFT code but with smearing, older PAW data and coarser k-meshes, the spin–orbit part in its multicollinear form, which we trust less, differed from the projected form's by a median of 21%, and had the other sign for 6. In the projected form, second variation came within 10% of self-consistent runs for 56 of the 58 of those that had both."}, "notes": ["These values belong to the calculated collinear order, which may well not be the real one, and another order would have others.", "The anisotropy is for 0 K, and includes the dipolar energy. We haven't tested the orbital moments against measurements.", "An element's sites are numbered as they come in the structure.", "The remaining notes are on the crystal's structure and ground state.", "r²SCAN can give a metal moments that are too large, or that the real one lacks, and can choose the wrong order."], "caution": "The crystal's structure or ground state is in some doubt; see the notes after the results.", "structure": {"cell": {"a": 3.889, "c": 11.599}, "sites": [["Mn", "2g", 0, 0, 0.3311], ["Pd", "1c", 0.5, 0.5, 0], ["Pd", "2e", 0, 0.5, 0.5], ["Pd", "2h", 0.5, 0.5, 0.3318], ["Pd", "4i", 0, 0.5, 0.1634], ["Cu", "1a", 0, 0, 0]], "relaxed_in": "r²SCAN", "starting_structure": "a calculated one from the Alexandria database"}, "values": {"anisotropy_constant_MJ_per_m3": -0.46, "anisotropy_energy_meV_per_magnetic_atom": -0.25, "easy_plane_at_right_angles_to": "c", "direction_is_clear_of_the_k_point_error": true, "orbital_moments_μB": {"spins along c": {"Mn": 0.013, "Pd2": 0.021, "Pd3": 0.016, "Pd4": 0.013}, "spins along a": {"Mn": 0.014, "Pd2": 0.018, "Pd3": 0.018, "Pd4": 0.013}}}, "ground_state": {"method": "r²SCAN", "program": "dft", "energy_above_hull_meV_per_atom": 12, "magnetic_order": "antiferromagnetic", "kind_of_order_is_decided_in_this_method": false}, "notes_on_the_results": {"notes": ["In the calculated order, spins are parallel out to 6.75 Å, and opposed in all of the Mn–Mn pairs at 7.68 Å and in none at 7.78 Å. The real crystal's pattern can be another.", "Spin–orbit coupling is added to the collinear state by second variation. In r²SCAN the spin moments within atomic spheres are Mn ±4.19, Pd2 ±0.26, Pd3 ±0.24, Pd4 ±0.17 μB.", "The spins lie in the plane at right angles to c. Along c they cost 0.251 meV per magnetic atom more, so K = −0.46 MJ/m³, to within about 0.05 from the k-points and how they are summed.", "In meV per magnetic atom, the energy along a less that along c is made of −0.051 from spin–orbit coupling in second variation with smearing, −0.058 from removing the smearing and −0.142 from the dipolar fields between the atoms (without a sample's shape). Half the change in each element's spin–orbit energy is Mn −0.017, Pd −0.029, Cu +0.002. That splits what two elements cause together equally between them, and would add up to the first part if second order were exact. The shares leave out what removing the smearing adds, so they are at best a rough guide to which element causes the anisotropy.", "Orbital moments are means over a site's atoms, projected on orthogonalised (Löwdin) atomic orbitals, in second variation, and positive where parallel to the atom's spin.", "The dipolar part is summed over the spin density of the run without spin–orbit coupling. It leaves out each atom's field on itself, taking an atom to be all the points that lie nearest to it.", "In its projected form, r²SCAN sees the spin density only along the direction that is being tested, so a tilt of the spins away from that direction has no exchange field.", "The finest k-mesh has 1,296 points. The directions' energies are summed on it by tetrahedra, which have no smearing but converge more slowly with the k-mesh. The density, the spin and orbital moments and the elements' shares have a Gaussian smearing of 0.1 eV. The PAW data and the cutoff, of 528 eV, are the defaults of the DFT code.", "The remaining notes are on the crystal's structure and ground state.", "The magnetic order is undecided, since the lowest states are too close to rank with confidence."]}, "run_times": {"this_property": ["r²SCAN single point (24 atoms, 162 k-points, spin-polarised): 38 s on 16 vCPUs (Intel Xeon).", "NumPy and SciPy, dipolar sum over the spin density: 12 s on 16 vCPUs (Intel Xeon).", "r²SCAN single point with force-theorem magnetic anisotropy, continued from the converged state, 2 runs (24 atoms, 162 k-points, spin-polarised): 1.8 min and 6.3 min (1,296-point k-mesh for the non-self-consistent bands) on 16 vCPUs (Intel Xeon).", "Together these used 2.4 vCPU-hours."]}}